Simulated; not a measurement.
{"formula": "Mg3Bi2", "space_group": "P-3m1", "property": "the thermal expansion, the Grüneisen parameter, and the volume and bulk modulus when warm", "method": {"name": "quasi-harmonic phonons, starting from the crystal as relaxed in r²SCAN+rVV10", "program": "The DFT code; the learned potential PET-OMAD; the learned potential PET-MAD; the learned potential PET-OMat", "settings": {"functional": "r2SCAN", "axes": false}, "run_in": "r²SCAN+rVV10", "by_quantity": ["bulk modulus: r²SCAN+rVV10, Reuss's bound at 300 K", "Grüneisen parameter: r²SCAN+rVV10, quasi-harmonic to first order, at 300 K", "heat capacity: r²SCAN+rVV10, quasi-harmonic to first order, at constant pressure, with the electrons' part, if any, at 300 K", "linear thermal expansion: r²SCAN+rVV10, quasi-harmonic to first order, at 300 K; a mean over directions"], "in_general": "Phonons at a few wavevectors are calculated with the crystal pulled and pushed, after relaxing it in the chosen functional. Grüneisen's relation gives the expansion, at the volume of 0 K. Further anharmonicity and magnetic disorder are left out. For 50 simple crystals at 300 K, PBEsol and r²SCAN were typically 5–10% off measurement, and one time in ten a quarter off (Adachi, 2009; Corruccini and Gniewek, 1961; others). The DFT code gives the forces and stresses. Our own scripts take the compliance and the phonons by finite differences, and sum over the modes. Learned potentials, on structures that they relaxed, usually guide the choice of wavevectors and swelling.", "caveats": ["Learned potentials only chose its wavevectors and screened its stability.", "Here the full approximation takes each frequency as a straight line in the strain. In our test on seven cubic crystals, a fifth to a third of its rise over the first-order value came from that simplification.", "This first-order formula was chosen here over the full quasi-harmonic one because it matched measured expansions better, and this crystal may have been among those compared."]}, "caution": "Some of these results are doubtful; see the notes after them.", "values": {"mean_linear_thermal_expansion_at_300_K_by_r²SCAN+rVV10_in_10⁻⁶/K": 19.3, "mean_linear_thermal_expansion_from_300_to_1000_K_by_r²SCAN+rVV10_in_10⁻⁶/K": null, "mean_Grüneisen_parameter_at_300_K_by_r²SCAN+rVV10": 1.67, "thermal_pressure_coefficient_at_300_K_by_r²SCAN+rVV10_in_MPa/K": 2.39, "Reuss_bulk_modulus_at_300_K_by_r²SCAN+rVV10_in_GPa": "39.4 (and 42.2 at 0 K without vibrations)", "heat_capacity_at_constant_pressure_at_300_K_by_r²SCAN+rVV10_in_J/(K·mol_of_atoms)": 24.6, "volume_at_300_K_with_vibrations_by_r²SCAN+rVV10_in_Å³_per_atom": "28.1 (and 27.58 without them)", "mean_linear_thermal_expansion_at_300_K_in_the_full_quasi-harmonic_approximation_by_r²SCAN+rVV10_in_10⁻⁶/K": 21.8, "share_of_the_positive_part_of_the_expansion_at_300_K_that_modes_with_a_negative_Grüneisen_parameter_cancel_by_r²SCAN+rVV10_in_%": 0}, "structure": {"cell": {"a": 4.647, "c": 7.373}, "sites": [["Mg", "1a", 0, 0, 0], ["Mg", "2d", "1/3", "2/3", 0.3711], ["Bi", "2d", "1/3", "2/3", 0.7773]], "relaxed_in": "r²SCAN+rVV10", "starting_structure": "a calculated one from the Materials Project"}, "notes_on_the_results": {"notes": ["Thermal expansion, quasi-harmonic to first order, in the DFT code with r²SCAN+rVV10. The phonons are frozen waves at 3 special wavevectors, in supercells of up to 20 atoms, with the crystal pulled and pushed by up to 0.8%. As a check, a set that samples the zone more coarsely (2 special wavevectors, in supercells of up to 20 atoms) gives a mean coefficient of 19.2 × 10⁻⁶/K and a mean Grüneisen parameter of 1.67. Both sets were chosen by the learned potentials PET-OMAD and PET-MAD, which give 16.4 and 21.5 × 10⁻⁶/K for the mean coefficient, on structures that the potentials relaxed and DFT didn't.", "At 300 K the mean linear coefficient is 19.3 × 10⁻⁶/K. The mean coefficient is 14.4 at 100 K, 18.3 at 200 K, 19.6 at 400 K, 19.8 at 500 K and 20.0 at 700 K. By 1000 K its mean length has changed by over 1.7%, beyond which this first-order theory isn't trusted. At face value, and if the crystal stays solid, it gives 20.0 at 1000 K, 20.1 at 1300 K and an average of 19.9 from 300 to 1000 K, which isn't counted as a result. The modes and the stiffness are kept as at 0 K, so a real crystal's coefficient usually rises further when hot.", "At 300 K the coefficient is the mean Grüneisen parameter, 1.67, times the heat capacity, 1.43 J/(K cm³), over three times the bulk modulus, 41.3 GPa by Reuss's bound, all at the volume that zero-point motion gives at 0 K. The first two multiply to the thermal pressure coefficient, by which the pressure rises at fixed volume: 2.39 MPa/K. The full quasi-harmonic approximation, which lets the crystal soften as it swells, gives 21.8 × 10⁻⁶/K, and in insulators tends to overshoot. Here the full approximation takes each frequency as a straight line in the strain. In our test on seven cubic crystals, a fifth to a third of its rise over the first-order value came from that simplification.", "The lowest third of the modes, at 53 cm⁻¹ on average and with 89% of their kinetic energy on Bi, have a Grüneisen parameter of 1.01, and add 4.0 × 10⁻⁶/K to the mean coefficient. For the middle third (128 cm⁻¹, 74% on Mg) those are 2.64 and 10.2, and for the highest (221 cm⁻¹, 94% on Mg) 1.36 and 5.0. In the coarser set of wavevectors the parameters differ from these by up to 0.03, and the frequencies by up to 1%. Modes with a negative Grüneisen parameter cancel under 1% of what the rest adds. In the coarser set that share is 0%.", "Zero-point motion changes the static crystal's volume by +0.59%, and warming to 300 K by a further +1.30%, which makes 28.10 Å³ per atom. That takes the bulk modulus from the static crystal's 42.2 GPa to 39.4. The heat capacity at 300 K is 23.9 J/(K·mol of atoms) at constant volume, and 24.6 at constant pressure.", "The calculated modes' frequencies follow, in cm⁻¹ at the volume of 0 K, with each one's Grüneisen parameter under an even pressure in brackets. At q = (1/4, 0, 1/4), which stands for 25.0% of the zone: 27 (−0.31), 36 (0.46), 54 (0.76), 62 (1.18), 70 (1.42), 83 (1.39), 119 (4.28), 122 (3.27), 141 (3.28), 185 (1.51), 191 (1.34), 196 (1.41), 224 (1.47), 232 (1.27), 257 (1.11). At q = (0, 1/4, 1/4), which stands for 25.0% of the zone: 27 (3.39), 37 (1.73), 49 (0.81), 60 (1.23), 72 (1.00), 75 (1.07), 120 (3.48), 129 (3.63), 150 (2.43), 186 (1.59), 195 (1.40), 197 (1.48), 224 (1.43), 237 (1.21), 260 (1.09). At q = (1/4, 1/4, 1/4), which stands for 50.0% of the zone: 45 (1.35), 45 (0.09), 55 (0.99), 67 (0.72), 72 (1.15), 80 (1.18), 107 (3.87), 130 (3.60), 141 (3.14), 178 (1.54), 179 (1.63), 193 (1.46), 228 (1.47), 242 (1.33), 254 (1.18). Here q is in the reciprocal axes of the conventional cell.", "In DFT the crystal is stable at the wavevectors that were calculated, near the volume that zero-point motion gives it. It is stable throughout the zone in the learned potentials PET-OMAD and PET-MAD, on structures that the potentials relaxed and DFT didn't. But in the learned potential PET-OMat, which relaxes the structure in place of DFT, the crystal has an imaginary mode of 12i cm⁻¹ at rest or under a slight strain. None of the distortions that DFT tried, frozen in with nothing relaxed, lowers its energy noticeably. If it has a very soft mode after all, DFT's wavevectors miss what that adds. Left out are defects, melting and other changes of phase, and any anharmonicity beyond the modes' shift with strain."], "on_the_method": {"caveats": ["In DFT the crystal is stable at the wavevectors that were calculated, near the volume that zero-point motion gives it. It is stable throughout the zone in the learned potentials PET-OMAD and PET-MAD, on structures that the potentials relaxed and DFT didn't. But in the learned potential PET-OMat, which relaxes the structure in place of DFT, the crystal has an imaginary mode of 12i cm⁻¹ at rest or under a slight strain."]}}, "run_times": {"this_calculation": ["The learned potential PET-OMAD, relaxation, and quasi-harmonic phonons in supercells (5-atom unit cell): 27 s on 4 vCPUs (AMD EPYC).", "The learned potential PET-MAD, relaxation, and quasi-harmonic phonons in supercells (5-atom unit cell): 32 s on 4 vCPUs (AMD EPYC).", "The learned potential PET-OMat, relaxation, and quasi-harmonic phonons in supercells (5-atom unit cell): 28 s on 4 vCPUs (AMD EPYC).", "The learned potential PET-MAD, search for soft phonons and shears in small supercells, with nothing relaxed (5-atom unit cell, 19 irreducible q-points): 39 s on 4 vCPUs (AMD EPYC).", "The learned potential PET-OMat, search for soft phonons and shears in small supercells, with nothing relaxed (5-atom unit cell, 19 irreducible q-points): 31 s on 4 vCPUs (AMD EPYC).", "r²SCAN+rVV10 single point, 60 runs: from 5 s (15 atoms, 144 k-points) to 2.2 min (20 atoms, 120 k-points) on 16 vCPUs, summing to 52 min.", "r²SCAN+rVV10 single point, 14 runs (5 atoms): from 6 s (320 k-points) to 10 s (450 k-points) on 4 vCPUs (AMD EPYC), summing to 1.9 min.", "Together these used 14 vCPU-hours."]}}